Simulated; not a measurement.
{"formula": "Sr2GaRuO6", "space_group": "Fm-3m", "property": "refractive index and optical absorption", "method": {"name": "r²SCAN by independent particles, moved to HSE06's gap, without excitons, local fields, phonons or spin–orbit coupling", "program": "dft", "known_error": "We have no test on magnets, and in our tests on 54 other crystals with direct gaps over 1.2 eV, it missed the refractive index measured below the gap by 3% on average."}, "notes": ["The onsets share the error of HSE06's gap. In our one test on a magnet of a 4d or 5d metal HSE06's gap was about 2 eV wider than the measured one, and in 44 magnetic insulators of 3d metals it missed by 0.7 eV on average.", "The remaining notes are on the crystal's structure and ground state.", "r²SCAN can choose the wrong magnetic order, or give one to a crystal that really has none."], "caution": "Some of these results are doubtful; see the notes after them.", "structure": {"cell": {"a": 7.804}, "sites": [["Sr", "8c", 0.25, 0.25, 0.25], ["Ga", "4a", 0, 0, 0], ["Ru", "4b", 0.5, 0.5, 0.5], ["O", "24e", 0.2511, 0, 0]], "relaxed_in": "r²SCAN", "starting_structure": "a calculated one from the Alexandria database"}, "values": {"refractive_index_at_long_wavelengths": 2.35, "electronic_permittivity": 5.51, "refractive_index_at_589_nm": 2.56, "abbe_number": null, "onset_of_direct_absorption_at_1_per_μm_eV": 2.82, "onset_above_band_gap_eV": 0.68, "onset_of_direct_absorption_at_10_per_μm_eV": 2.92, "direct_absorption_at_589_nm_per_μm": 0, "efficiency_of_an_ideal_solar_cell_0.5_μm_thick_by_direct_absorption_percent": 6.4}, "ground_state": {"method": "r²SCAN", "program": "dft", "energy_above_hull_meV_per_atom": 0, "magnetic_order": "antiferromagnetic"}, "notes_on_the_results": {"notes": ["Every transition is moved up by 1.24 eV, which makes the least direct gap 2.41 eV, as in HSE06. The band gap in HSE06 is 2.14 eV, and without phonons nothing is absorbed between the two.", "The transition across r²SCAN's least direct gap is weak: its Kane energy 2|p|²/m is 0.01 eV, as a mean over polarisations. That is summed over the 2 transitions within about 0.03 eV of the lowest. The first transition at that point whose mean Kane energy is 1 eV or more lies 1.37 eV higher.", "Direct absorption that is under 1 per μm, but can still matter in a thick piece, begins at the least direct gap of 2.41 eV.", "The polarisations' onsets lie close together: their spread, from where one reaches 1 per μm to where all do, is 0.06 eV.", "Up to 9 eV, the mean ε₂, smoothed by 0.1 eV, has peaks of 7.8 at 3.0 eV, 5.5 at 3.9 eV, 3.9 at 6.1 eV and 4.3 at 7.3 eV.", "The mean index rises by 0.2823 from 656 to 486 nm, for an Abbe number of 5.5, which doesn't count, since the crystal absorbs at or near those wavelengths.", "Sunlight (AM1.5G) offers 11.7 mA/cm² above the band gap of 2.14 eV, of which a film 500 nm thick on a mirror, with no reflection at its front, absorbs 3.9 by direct transitions. With only the radiative loss of a perfect absorber with that gap, a film's efficiency would be 6.4%. That is as uncertain as the absorption near the edge.", "The shift exceeds the gap that it corrects, so the strength of the absorption near the edge is uncertain. Where that absorption is strong, the index is uncertain too, even at long wavelengths. In a magnet one shift for all transitions is crude, and those within an ion's own shell, which colour many such crystals, are missing. Its magnetic order, with its orbitals, has less symmetry than the given structure, and so adds to any difference between polarisations. Domains, or warmth, would average that part out.", "The order of its spins splits polarisations that the given structure makes alike, so the spread of the onsets is unsure, and the birefringence may owe something to that order.", "The remaining notes are on the crystal's structure and ground state.", "Without a U, the gap in r²SCAN of a compound with moments on an open d shell can be several times too narrow.", "The ground state leaves out spin–orbit coupling, which is strong on Ru, and can change or remove the moments, and with them the order and any gap."]}, "run_times": {"this_property": ["HSE06 single point with band energies (20 atoms, 32 k-points, bands at 2 k-points, spin-polarised): 26 s on 16 vCPUs (AMD EPYC).", "r²SCAN single point with independent-particle optics (20 atoms, 150 k-points, 75-point k-mesh for the optics, 170 bands, k·p interpolation between the k-points, spin-polarised): 2.0 min on 4 vCPUs (AMD EPYC).", "r²SCAN single point with independent-particle optics (20 atoms, 150 k-points, 1 k-point for the optics, 56 empty bands, spin-polarised): 25 s on 16 vCPUs (AMD EPYC).", "Together these used 22 vCPU-minutes."]}}